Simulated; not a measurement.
{"formula": "Rb2SrP2O6", "space_group": "C2/m", "property": "electric field gradients and quadrupole couplings", "method": {"name": "r²SCAN", "program": "dft", "known_error": "In our tests on 74 crystals, 83 quadrupole couplings of various elements lay typically 10% from the measured ones, and within 25% four times in five, though small ones can be far off."}, "notes": ["The gradients are for atoms at rest. Vzz is the tensor's principal value of largest size. A coupling is the size of eQVzz/h, for the isotope's tabulated quadrupole moment Q (Stone, IAEA, INDC(NDS)-0833, 2021). A site's number counts its element's sites in the structure's order.", "The remaining notes are on the crystal's structure and ground state.", "The gap in r²SCAN is typically 20 to 30% too narrow, by our tests."], "structure": {"cell": {"a": 10.479, "b": 5.996, "c": 6.954, "beta": 122.39}, "sites": [["Rb", "4i", 0.2191, 0, 0.6938], ["Sr", "2a", 0, 0, 0], ["P", "4i", 0.4517, 0, 0.3162], ["O", "4i", 0.2795, 0, 0.1999], ["O", "8j", 0.0097, 0.2875, 0.2643]], "relaxed_in": "r²SCAN", "starting_structure": "a calculated one from the Alexandria database"}, "values": {"sites": {"Rb": {"Vzz_1e21_V_per_m2": 3.55, "asymmetry": 0.12, "Vzz_axis": "at 83° to its shortest bond (to O)", "isotope": "87Rb", "quadrupole_coupling_size_MHz": 11.5, "highest_NQR_line_MHz": 5.74}, "Sr": {"Vzz_1e21_V_per_m2": 1.58, "asymmetry": 0.72, "isotope": "87Sr", "quadrupole_coupling_size_MHz": 11.6, "highest_NQR_line_MHz": 1.86}, "P": {"Vzz_1e21_V_per_m2": -0.73, "asymmetry": 0.21}, "O1": {"Vzz_1e21_V_per_m2": 7.34, "asymmetry": 0.25, "isotope": "17O", "quadrupole_coupling_size_MHz": 4.54, "highest_NQR_line_MHz": 1.35}, "O2": {"Vzz_1e21_V_per_m2": 7.35, "asymmetry": 0.25, "isotope": "17O", "quadrupole_coupling_size_MHz": 4.55, "highest_NQR_line_MHz": 1.35}}}, "ground_state": {"method": "r²SCAN", "program": "dft", "energy_above_hull_meV_per_atom": 3, "magnetic_order": "none"}, "run_times": {"this_property": ["r²SCAN single point with electric field gradients (11 atoms, 245 k-points): 7 s on 4 vCPUs (AMD EPYC)."]}}